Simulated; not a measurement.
{"property": "binding of a point defect to a dislocation", "host": "SiC", "host_structure": "zinc-blende", "dislocation": "perfect screw dislocation", "burgers_vector": "1/2⟨110⟩, 3.08 Å long", "line": "⟨110⟩", "form": "glide set, reconstructed with a double period, which in r²SCAN lies 0.05 eV/Å above the lowest form found", "defect": "O in place of C", "series": ["Substitutes for C, and its vacancy, at the perfect screw dislocation (glide set) in 3C-SiC, by defect", "O in place of C at the dislocations of 3C-SiC, by dislocation"], "definition": "The defect's energy in the perfect crystal less that at its best place found at the core, each over the same cell without it, so that a positive value means attraction. The defect is defined by the atoms added and removed, and may take any shape. The main value has the Fermi level at the middle of each method's own gap, and on each side the charge that HSE06 makes stable there, among those found. The cores' own bands keep their filling.", "cell": "A periodic cell of 576 atoms, 12.3 Å long along the line, has two straight dislocations of opposite sign. Each lies 15 Å from the nearest other, and the cell was strained to cancel its mean stress, except along the line. They were begun undissociated, and the cell is too small for widely split partials. One dislocation takes the defect.", "method": "Plane-wave PAW DFT in our DFT code, at 0 K, with no vibrations or spin–orbit coupling. Every run has a cutoff of 330 eV (the middle of its fade, and below the program's default for many elements) and Gaussian smearing of 0.01 eV. r²SCAN relaxed the structures, at its own lattice. The values in HSE06 and a dielectric-dependent r²SCAN hybrid (15.3% exact exchange, which is 1/ε∞ in r²SCAN) are single points on those. Each supercell's energy follows our DFT code's search for lower electronic states, magnetic ones included. The reference is a perfect supercell of 576 atoms with the same length along the line. Forces are under 0.02 eV/Å, at the k-point (¼, ¼, ¼). Charged cells have Kumagai and Oba's correction, with r²SCAN's static permittivity (a mean of 9.8), and the two cells are aligned by the potential at the atoms farthest from the cores. A charge counts only where our own test finds its carriers bound to the defect, and not spread through the cell or along a core. A carrier that only a hybrid's own relaxation would trap is missed.", "search": "At the core the learned potential PET-MAD made 61 relaxations, from unlike sites and from random leaps. At each charge of the main search another learned potential relaxed 39 starts. DFT relaxed 13 structures: the lowest of those and some sites picked for their strain or bonding, and at other charges its own lowest and some with a bond opened. The perfect crystal was searched likewise, with 9 in DFT.", "known_errors": "This kind of calculation missed its small check against measurements. In Si, r²SCAN binds neutral O 44% and neutral B 90% more strongly than measured, and neutral Au 53% more weakly, though measurements average over sites. A weaker check of sites, mostly against images of nitride alloys, passed with 9 of 10: in eight cases in GaN, AlN and diamond (four from one experiment) r²SCAN puts the solute on the observed side of the core, as its size alone would, and in GaN it picks the dislocation that gathers more Al, but not the one that gathers more Mg. Binding energies in other hosts, and the charge levels, are unchecked. In 15 repeats, a cell with 1.8 times the atoms changed r²SCAN's binding by 0.025 eV (3%) on average, and by up to 0.08 eV (20%) for a charged dopant in GaAs. In 5, a longer line changed it by 0.016 eV (1%) on average. In 29 random cases, two searches from different seeds, one twice as wide and neither with exchanges of atoms, gave main values within 0.05 eV in 25. For a vacancy and an interstitial in SiC they differed by 0.6 and 0.7 eV (19 and 66%). In 6 cases the energy at some charge differed by over 0.1 eV, so the other charges and the levels are less sure. On 67 bindings in 14 semiconductors, r²SCAN in VASP differed by 0.024 eV (2%) on average, and at most by 0.18 eV (43%), for Cu in InP. That leaves out five in which VASP ended in another spin state, and those in which it gave no value. In 58 tests of r²SCAN, PBEsol and RPBE on small cells, these settings gave forces within 0.5% of those at 600 eV with the default cores.", "charge": {"at_the_core": 2, "in_the_perfect_crystal": 2}, "binding_energy_eV": {"r²SCAN": 2.02, "HSE06": 1.87, "dielectric-dependent r²SCAN hybrid": 2.1}, "agreement": "All find attraction. They span 0.23 eV, or 12% of their mean size.", "by_charge": {"+2": {"r²SCAN at the core": "3 Si at 1.75–1.85 Å, 0.0 μB", "r²SCAN in the perfect crystal": "4 Si at 2.00–2.01 Å, 0.0 μB", "binding_eV": {"r²SCAN": 2.02, "HSE06": 1.87}}, "+1": {"r²SCAN at the core": "3 Si at 1.75–1.84 Å, 1.0 μB", "r²SCAN in the perfect crystal": "4 Si at 2.00–2.02 Å, 1.0 μB", "binding_eV": {"r²SCAN": 2.76, "HSE06": 2.64}}, "0": {"r²SCAN at the core": "3 Si at 1.74–1.82 Å, 0.0 μB", "r²SCAN in the perfect crystal": "4 Si at 2.01–2.03 Å, 0.0 μB", "binding_eV": {"r²SCAN": 3.23, "HSE06": 3.23}}, "−2": {"r²SCAN at the core": "leaves electrons in a band", "r²SCAN in the perfect crystal": "leaves electrons in a band"}}, "charge_levels": {"about": "Transitions between the charges that count, in eV above the perfect crystal's valence edge, so with no shallow, hydrogen-like ones. HSE06 has only the charges that r²SCAN makes stable in or near its gap, at the core or in the crystal. The core's are given only within the window in which the clean core stays neutral, as judged by the clean array's bands and by opening a bond to trap two carriers.", "r²SCAN": {"crystal's_gap": 1.72, "in_the_perfect_crystal": {"+2/+1": 1.43, "+1/0": 1.69}, "window": [0.28, 1.72], "at_the_core": {"+2/+1": 0.69, "+1/0": 1.23}, "binding_eV_with_the_Fermi_level_at_the_window's_ends": [2.02, 3.23]}, "HSE06": {"crystal's_gap": 2.23, "in_the_perfect_crystal": {"+2/+1": 1.88, "+1/0": 2.18}, "window": [0.49, 2.23], "at_the_core": {"+2/+1": 1.12, "+1/0": 1.58}, "binding_eV_with_the_Fermi_level_at_the_window's_ends": [1.87, 3.23]}}, "by_place": {"about": "r²SCAN's binding at each unlike place that it relaxed, with the charge 0 there and in the perfect crystal.", "columns": ["x from the core's middle (Å)", "y", "the clean site's volume (% over the crystal's)", "nearest atoms", "binding (eV)"], "rows": [[0.6, -0.4, -5.6, "3 Si at 1.74–1.82 Å", 3.23], [0.5, -0.4, -5.7, "3 Si at 1.74–1.82 Å", 3.22], [2.3, 2.1, 2.9, "3 Si at 1.76–1.82 Å", 1.99], [-1.2, -2.9, 4.6, "3 Si at 1.75–1.84 Å", 1.89], [3.2, -0.4, -4.9, "3 Si at 1.79–1.84 Å", 1.16], [8.0, 7.3, 0.3, "3 Si at 1.90–1.92 Å", 0.09, "between the dislocations"]]}, "structures_in_r²SCAN": {"about": "Of the main states. Atoms are given in Å from the guest, with z along the line, and at the core y normal to {111}. The crystal's nearest neighbours are 1.89 Å apart. A Löwdin charge depends on its basis, and suits only a comparison of the two places.", "clean_core": {"period_ang": 6.16, "in_6.16_ang_of_line": {"rings_of_3_4_5_or_7_atoms": {"5": 4, "7": 8}, "atoms_without_their_four_usual_neighbours": {"C bonded to 1 C and 3 Si": 2, "Si bonded to 3 C and 1 Si": 2}}, "shortest_and_longest_bonds_ang": {"Si–C": [1.82, 2.04], "C–C": [1.68, 1.68], "Si–Si": [2.52, 2.52]}, "least_and_greatest_bond_angle_deg": [89, 128]}, "at_the_core": {"ang_from_the_core's_middle": 0.6, "clean_site's_Voronoi_volume_percent_over_the_crystal's": -5.6, "clean_site's_neighbours": {"C": 1, "Si": 3}, "electron's_potential_energy_at_the_clean_site_over_the_far_atoms'_eV": -0.74, "nearest_atoms": "3 Si at 1.75–1.85 Å", "ang_off_its_site": 0.64, "host_atoms_that_moved_over_0.3_bonds": 1, "Lowdin_charge_e": -0.72, "moment_added_to_the_cell_muB": 0.0, "charge_correction_eV": 0.37, "atoms": ["O 0.00 0.00 0.00", "Si -1.36 0.96 0.54", "Si -0.14 -1.80 -0.26", "Si 1.64 0.77 0.36", "C 2.46 0.13 -1.23", "C 0.74 -2.31 1.36", "C -1.26 2.69 -0.19", "C -1.93 -2.26 -0.64", "C 0.76 -2.38 -1.74", "C -3.03 0.21 0.37", "C 1.45 2.60 0.80", "C 2.45 0.13 1.87", "C -0.04 0.04 -3.14", "Si 1.59 0.78 -2.77", "Si -1.34 0.99 2.93"]}, "in_the_perfect_crystal": {"nearest_atoms": "4 Si at 2.00–2.01 Å", "ang_off_its_site": 0.0, "host_atoms_that_moved_over_0.3_bonds": 0, "Lowdin_charge_e": -0.68, "moment_added_to_the_cell_muB": 0.0, "charge_correction_eV": 0.39, "atoms": ["O 0.00 0.00 0.00", "Si -0.94 0.67 -1.63", "Si -0.94 0.67 1.64", "Si 0.00 -2.01 0.00", "Si 1.90 0.67 0.00", "C -2.65 -0.01 -1.52", "C -0.88 2.50 -1.52", "C -2.65 -0.01 1.53", "C -0.88 2.50 1.53", "C -1.77 -2.50 0.00", "C 0.01 -0.01 -3.06", "C 0.89 -2.50 -1.53", "C 1.76 2.50 0.00", "C 2.65 -0.01 -1.53", "C 0.89 -2.50 1.54", "C 2.65 -0.01 1.54", "C 0.01 -0.01 3.06"]}}, "run_times": ["r²SCAN relaxation of the host alone in the dipole's cell, with a search for lower electronic states, in our DFT code (576 atoms): 334 s on 16 vCPUs (AMD EPYC).", "a search of a defect's sites and shapes, with the learned potential PET-MAD, 2 runs (576 atoms): 303 to 327 s each on 16 vCPUs (AMD EPYC).", "r²SCAN relaxation of the defect in the dipole's cell, with a search for lower electronic states, in our DFT code, 13 runs (576 atoms): 19 to 43 s each on one H100.", "relaxations with a learned potential, and not DFT, 8 runs (576 atoms): 6 to 16 s each on one shared H100.", "r²SCAN relaxation of the host after the guest has left, in the dipole's cell, with a search for lower electronic states, in our DFT code, 2 runs (576 atoms): 20 to 21 s each on one H100.", "HSE06 single point of the defect in the dipole's cell, with a search for lower electronic states, in our DFT code, 3 runs (576 atoms): 30 to 33 s each on one H100.", "HSE06 single point of the host alone in the dipole's cell, with a search for lower electronic states, in our DFT code (576 atoms): 31 s on one H100.", "r²SCAN relaxation of carriers that the clean core traps, in the dipole's cell, with a search for lower electronic states, in our DFT code, 4 runs (576 atoms): 308 to 1,838 s each on 16 vCPUs (AMD EPYC).", "HSE06 single point of carriers that the clean core traps, in the dipole's cell, with a search for lower electronic states, in our DFT code (576 atoms): 28 s on one H200.", "HSE06 single point of carriers that the clean core traps, in the dipole's cell, with a search for lower electronic states, in our DFT code (576 atoms): 31 s on one H100.", "dielectric-dependent r²SCAN hybrid single point of the defect in the dipole's cell, with a search for lower electronic states, in our DFT code (576 atoms): 40 s on one H100.", "dielectric-dependent r²SCAN hybrid single point of the host alone in the dipole's cell, with a search for lower electronic states, in our DFT code (576 atoms): 40 s on one H200.", "r²SCAN relaxation of the host alone in the perfect supercell, with a search for lower electronic states, in our DFT code (576 atoms): 245 s on 16 vCPUs (AMD EPYC).", "r²SCAN relaxation of the defect in the perfect supercell, with a search for lower electronic states, in our DFT code, 9 runs (576 atoms): 18 to 31 s each on one H100.", "HSE06 single point of the defect in the perfect supercell, with a search for lower electronic states, in our DFT code, 3 runs (576 atoms): 29 to 31 s each on one H100.", "HSE06 single point of the host alone in the perfect supercell, with a search for lower electronic states, in our DFT code (576 atoms): 29 s on one H200.", "dielectric-dependent r²SCAN hybrid single point of the defect in the perfect supercell, with a search for lower electronic states, in our DFT code (576 atoms): 39 s on one H100.", "dielectric-dependent r²SCAN hybrid single point of the host alone in the perfect supercell, with a search for lower electronic states, in our DFT code (576 atoms): 36 s on one H200."]}